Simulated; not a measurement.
{"formula": "PdCrO2", "space_group": "R-3m", "property": "the elastic constants, and the bulk, shear and Young's moduli, in a hybrid", "method": {"name": "small strains in a hybrid, starting from the crystal as relaxed in r²SCAN0", "program": "dft", "run_in": "r²SCAN0", "by_quantity": ["bulk modulus: r²SCAN0, Hill's mean"], "in_general": "The crystal is strained slightly along each independent direction, in the hybrid that relaxed it and its own magnetic order. Each cell's atoms are relaxed on a coarse k-mesh, and r²SCAN's change of stress on a fine one corrects for that, except in a magnetic or correlated insulator, or where a strain nearly closes r²SCAN's gap. The moduli are Hill's means at 0 K. The DFT code relaxes the crystal and each strained cell's atoms, and gives the stresses. Our own scripts combine them and fit the constants.", "caveats": ["Those differ slightly, which adds to the error of any difference between the runs, and can by itself fail a check."]}, "caution": "Some of these results are doubtful; see the notes after them.", "values": {"bulk_modulus_in_GPa": 205, "shear_modulus_in_GPa": 84, "Young's_modulus_in_GPa": 222}, "structure": {"cell": {"a": 2.925, "c": 17.943}, "sites": [["Pd", "3a", 0, 0, 0], ["Cr", "3b", 0, 0, 0.5], ["O", "6c", 0, 0, 0.1108]], "relaxed_in": "r²SCAN0", "starting_structure": "a calculated one from the Materials Project"}, "notes_on_the_results": {"notes": ["The DFT code strained the relaxed crystal in r²SCAN0. Its largest moment is 2.44 μB. Its stresses are corrected for a coarse k-mesh by runs of r²SCAN. r²SCAN has next to no gap there, so a second coarse mesh checks that correction. With unscreened exchange a metal's shear constants may be further off.", "Elastic constants in GPa (atoms relaxed under strains of about 2%, x along a and y in the plane of a and b, averaged over magnetic domains): C₁₁ = 292, C₁₂ = 109, C₁₃ = 136, C₃₃ = 609, C₄₄ = 52.1, C₁₄ = −5.4.", "A polycrystal, by Hill's mean: bulk modulus 205 GPa, shear modulus 84.0 GPa, Young's modulus 222 GPa, Poisson's ratio 0.32.", "With 36 k-points on the coarse mesh in place of 24, the bulk and shear moduli are 203 and 80.6 GPa, and single strains' stiffnesses move by up to 10%.", "Held at r²SCAN0's lattice and not its own, and with its atoms relaxed, r²SCAN gives a bulk modulus of 200 GPa and a shear modulus of 69.9 GPa."], "on_the_method": {"caveats": ["The DFT code strained the relaxed crystal in r²SCAN0. Its largest moment is 2.44 μB. Its stresses are corrected for a coarse k-mesh by runs of r²SCAN.", "r²SCAN has next to no gap there, so a second coarse mesh checks that correction. With unscreened exchange a metal's shear constants may be further off.", "With 36 k-points on the coarse mesh in place of 24, the bulk and shear moduli are 203 and 80.6 GPa, and single strains' stiffnesses move by up to 10%."]}}, "run_times": {"this_calculation": ["r²SCAN relaxation in a fixed cell for the elastic constants, 9 runs (16 atoms, 891 k-points, spin-polarised): from 2.5 min (4 steps) to 6.8 min (5 steps) on 16 vCPUs, summing to 39 min.", "r²SCAN0 relaxation in a fixed cell for the elastic constants, 9 runs (16 atoms, 24 k-points, spin-polarised): from 2.9 min (3 steps) to 7.1 min (5 steps) on 16 vCPUs (AMD EPYC), summing to 47 min.", "r²SCAN single point for the elastic constants, 17 runs (16 atoms, spin-polarised): from 6 s (24 k-points) to 10 s (36 k-points) on 4 vCPUs (AMD EPYC), summing to 2.1 min.", "r²SCAN single point for the elastic constants, 9 runs (16 atoms, 891 k-points, spin-polarised): 43 s to 1.7 min each on 16 vCPUs (AMD EPYC), summing to 11 min.", "r²SCAN0 single point for the elastic constants, 8 runs (16 atoms, 36 k-points, spin-polarised): 94 s to 5.4 min each on 16 vCPUs, summing to 25 min.", "Together these used 33 vCPU-hours."]}}